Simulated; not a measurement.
{"formula": "C6H8CdN10O4", "space_group": "C2/c", "property": "orbital make-up of the electronic states", "method": {"name": "r²SCAN+rVV10, with Löwdin's projections of the states", "program": "our DFT code", "known_error": "In our tests on 61 crystals, our DFT code and VASP agreed within 0.05 eV on a centre and 1 point on a share nine times in ten, but another choice of orbitals often changes a share by 10 to 60% of itself, and typically moves a centre by 0.1 eV, or by 0.3 for an early metal's d and 0.7 for a metal's p."}, "notes": ["Our DFT code projects the states on free atoms' orbitals, made orthogonal by Löwdin's method, and our own script averages over energy, so counts and shares are approximate.", "A shell's centre is the mean energy of the middle 80% of its filled states, over all its element's atoms, and its marks are the means around their 10% and 90% points. Its count includes its share of the bonds, so a formally empty shell has one too.", "In our tests against measurement (in arXiv:1505.05245 and arXiv:2007.11150), r²SCAN put the d states of Zn and Cd 1.6 to 3.2 eV too high.", "Energies are from the valence-band top, and states are counted down to −12 eV, or −17 for Cd 4d. A shell may have gaps between its marks, so its centre is a mean and needn't be a level. Weight in a distant band can pull a mark far out, and the centre too.", "The shares of the highest filled and the lowest empty state are means over any states that are degenerate with them. Those within 0.3 eV can differ, since a flatter band nearby can outweigh that state.", "The rest of the states lies in shells that aren't named, such as most elements' outer s, or in no orbital, as between the atoms. Most metals' empty p shells aren't projected on, so their neighbours' counts and shares take in part of that weight.", "The remaining notes are on the crystal's structure and ground state.", "The gap in r²SCAN+rVV10 is typically 20 to 30% too narrow, by our tests."], "caution": "Some of these results are doubtful; see the notes after them.", "structure": {"cell": {"a": 13.602, "b": 10.466, "c": 8.643, "beta": 106.54}, "sites": [["Cd", "4e", 0, 0.2, 0.25], ["C", "8f", 0.0915, 0.3569, 0.0759], ["C", "8f", 0.1335, 0.4167, 0.9479], ["C", "8f", 0.2283, 0.0688, 0.4085], ["O", "8f", 0.0006, 0.3145, 0.0257], ["O", "8f", 0.1446, 0.3499, 0.2196], ["N", "8f", 0.1002, 0.0487, 0.9246], ["N", "8f", 0.1257, 0.0639, 0.3678], ["N", "8f", 0.1804, 0.1112, 0.9969], ["N", "8f", 0.2137, 0.34, 0.6267], ["N", "8f", 0.2373, 0.4608, 0.0093], ["H", "8f", 0.085, 0.4963, 0.89], ["H", "8f", 0.1314, 0.3448, 0.856], ["H", "8f", 0.1367, 0.3381, 0.5746], ["H", "8f", 0.2501, 0.2612, 0.6845]], "relaxed_in": "r²SCAN+rVV10", "starting_structure": "a measured one from the Crystallography Open Database"}, "values": {"filled_shells": {"Cd 4d": {"electrons_per_atom": 10.0, "centre_eV": -6.6, "lower_mark_eV": -7.3, "upper_mark_eV": -4.8}, "C 2p": {"electrons_per_atom": 2.2, "centre_eV": -6.16, "lower_mark_eV": -10.2, "upper_mark_eV": -2.6}, "O 2p": {"electrons_per_atom": 4.8, "centre_eV": -3.23, "lower_mark_eV": -7.3, "upper_mark_eV": -0.9}, "N 2p": {"electrons_per_atom": 3.4, "centre_eV": -4.78, "lower_mark_eV": -10.4, "upper_mark_eV": -0.7}, "H 1s": {"electrons_per_atom": 0.6, "centre_eV": -6.64, "lower_mark_eV": -9.5, "upper_mark_eV": -3.5}}, "shares_within_0.3_eV_of_the_valence_band_top_percent": {"N 2p": 89, "C 2p": 4, "O 2p": 4, "H 1s": 1, "the rest": 2}, "shares_within_0.3_eV_of_the_conduction_band_bottom_percent": {"N 2p": 87, "C 2p": 5, "O 2p": 2, "H 1s": 2, "the rest": 5}, "shares_of_the_highest_filled_state_percent": {"N 2p": 86, "O 2p": 6, "C 2p": 5, "the rest": 2}, "shares_of_the_lowest_empty_state_percent": {"N 2p": 81, "C 2p": 8, "O 2p": 3, "H 1s": 2, "the rest": 6}}, "ground_state": {"method": "r²SCAN+rVV10", "program": "our DFT code", "energy_above_hull_meV_per_atom": 219, "magnetic_order": "none"}, "notes_on_the_results": {"notes": ["What a shell has below the lowest energy that is counted, as in the 2s bands of N, O and F, is left out, so its count can be short. That limit may run through a band here, so the marks and centres of C 2p and N 2p may depend on it."]}, "run_times": {"this_property": ["Our DFT code, r²SCAN+rVV10 single point with density of states (58 atoms, 3×3×3 k-mesh, 7×7×7 k-mesh for the density of states): 89 s on 16 vCPUs (AMD EPYC)."]}}